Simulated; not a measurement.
{"formula": "Na2Sb4O7", "space_group": "C2/c", "property": "Bader charges", "method": {"name": "r²SCAN, with Bader's analysis of the density", "program": "our DFT code", "known_error": "In our tests on over 100 crystals, our DFT code's and VASP's mean charges of an element differed by 0.01 e in the median, and by about 0.3 e at most, in perchlorates, where our DFT code's match a calculation with all the electrons."}, "notes": ["A Bader charge is not an oxidation state: in a salt it's usually smaller, and in an alloy it also counts how the atoms share the space.", "Our own script averages the atoms' charges, and gives any maximum of the density on a bond between two like atoms of a non-metal or metalloid to those atoms.", "The values leave out spin–orbit coupling.", "The remaining notes are on the crystal's structure and ground state.", "The gap in r²SCAN is typically 20 to 30% too narrow, by our tests."], "structure": {"cell": {"a": 11.259, "b": 16.712, "c": 5.688, "beta": 117}, "sites": [["Na", "8f", 0.0801, 0.0931, 0.0731], ["Sb", "8f", 0.1421, 0.2453, 0.682], ["Sb", "8f", 0.214, 0.4318, 0.2758], ["O", "4e", 0, 0.8044, 0.25], ["O", "8f", 0.1357, 0.1357, 0.4932], ["O", "8f", 0.2067, 0.3158, 0.0422], ["O", "8f", 0.1935, 0.0131, 0.8996]], "relaxed_in": "r²SCAN", "starting_structure": "a measured one from the Crystallography Open Database"}, "values": {"mean_charges_e": {"Na": 0.88, "Sb": 1.88, "O": -1.33}, "mean_basin_volumes_Å3": {"Na": 8.9, "Sb": 25.7, "O": 16.2}}, "ground_state": {"method": "r²SCAN", "program": "our DFT code", "energy_above_hull_meV_per_atom": 0, "magnetic_order": "none"}, "run_times": {"this_property": ["Our DFT code, r²SCAN single point with Bader charges (26 atoms, 96 k-points): 21 s on 16 vCPUs (AMD EPYC)."]}}